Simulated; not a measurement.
{"formula": "Sr2Ag3", "space_group": "Immm", "property": "electric field gradients and quadrupole couplings", "method": {"name": "r²SCAN", "program": "dft", "known_error": "In our tests on 74 crystals, 83 quadrupole couplings of various elements lay typically 10% from the measured ones, and within 25% four times in five, though small ones can be far off."}, "notes": ["The gradients are for atoms at rest. Vzz is the tensor's principal value of largest size. A coupling is the size of eQVzz/h, for the isotope's tabulated quadrupole moment Q (Stone, IAEA, INDC(NDS)-0833, 2021). A site's number counts its element's sites in the structure's order."], "caution": "Some of these results are doubtful; see the notes after them.", "values": {"sites": {"Sr": {"Vzz_1e21_V_per_m2": 2.33, "asymmetry": 0.83, "Vzz_axis": "along b", "isotope": "87Sr", "quadrupole_coupling_size_MHz": 17.2, "highest_NQR_line_MHz": 2.7}, "Ag1": {"Vzz_1e21_V_per_m2": 8.48, "asymmetry": 0.06}, "Ag2": {"Vzz_1e21_V_per_m2": 9.83, "asymmetry": 0.34}}}, "structure": {"cell": {"a": 4.587, "b": 6.38, "c": 9.385}, "sites": [["Sr", "4i", 0, 0, 0.2946], ["Ag", "2b", 0, 0.5, 0.5], ["Ag", "4g", 0, 0.2727, 0]], "relaxed_in": "r²SCAN", "starting_structure": "a calculated one from the Open Quantum Materials Database"}, "ground_state": {"method": "r²SCAN", "program": "dft", "energy_above_hull_meV_per_atom": 32, "magnetic_order": "none"}, "notes_on_the_results": {"notes": ["At Ag1 and Ag2, a coarser mesh of k-points may change the gradient by up to a quarter, or by 0.04 × 10²¹ V/m² where it is small.", "Where the asymmetry is near 1, Vzz's sign and axis say little.", "The remaining notes are on the crystal's structure and ground state.", "Another structure of this formula, one from Alexandria in space group Cmcm, lies 15 meV per atom below the crystal."]}, "run_times": {"this_property": ["r²SCAN single point with electric field gradients (5 atoms, 3,200 k-points): 16 s on 16 vCPUs (Intel Xeon).", "r²SCAN single point with electric field gradients (5 atoms, 1,536 k-points): 44 s on 4 vCPUs (Intel Xeon).", "Together these used 7.2 vCPU-minutes."]}}